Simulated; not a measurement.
{"material": "amorphous SiO₂/largely crystalline HfO₂ with an oxide layer of Th, at 3.6×10¹⁴ cations/cm²", "family": "thinner and thicker dipole layers between amorphous silica and largely crystalline hafnia", "design": {"dopant": "Th", "codopant": null, "share": 50, "cations": 4}, "added_cations_1e14_per_cm2": {"Th": 3.63}, "method": "Learned potentials made this structure. NEP89 quenched the two films, and PET-MAD relaxed them, and then, with every mass set to 25 u, melted the middle of the stack at 5000 K, held it at 3200 K for 4.5 ps, cooled it to 1400 K in 9 ps and then to 100 K, and relaxed it. r²SCAN at 500 eV (PAW, Γ point, dipole correction) then relaxed it for up to 12 steps, towards 0.12 eV/Å. Atoms tagged 0 stayed where the potentials put them, and those tagged 2 moved as one body. The undoped stacks' and crystalline oxides' values were calculated beforehand in the DFT code, with the same PAW files. A threshold shift is the vacuum step of a blank, which is the same stack with a layer of HfO₂, less this stack's. The blank's layer has as many cations as this one. What HSE06 adds to the blank is taken from a blank with eight. No cell was tested for whether bonds still join the silica to the hafnia.", "check_against_measurements": "At this dose the method failed its check. With La, Al and Y, mean shifts from the blank were 0.165 V off, where predicting no shift gives 0.166, though the three came out in the measured order. From the stack with no layer, which wasn't the check's zero, they were 0.05 V off. The measured values were interpolated or scaled from other doses, and the other elements and quantities are unchecked at this one. No measured shift was compared for Th.", "limits": "There is no silicon channel, gate metal or fixed charge, and the layer was put at the interface by hand. The potentials have no explicit long-range electrostatics. PET-MAD's energies favour large dipoles more than r²SCAN's do, so it probably exaggerates differences between layers. The slab's free faces can set its gap. The melt's height is fixed by an assumed volume for each oxide, which the added thickness mostly repeats.", "note": "This is one small glass. Its step scatters from glass to glass by 0.6 to 1.2 V, depending on the layer, so only the mean of many is a prediction. A state's shares are as the DFT code divides it among the atoms, and another division would give other shares.", "zero_of_the_shifts": "The blank only adds HfO₂ to HfO₂, which should shift nothing, yet its vacuum step lies 0.21 ± 0.05 V from that of the stack with no layer, for an unknown cause. So the zero of these shifts is unsure by about that much, and those from the blank were mostly more negative than the measured ones.", "threshold_shift_of_all_cells_V": {"mean": -0.391, "standard_error": 0.071, "cells": 128, "mean_from_the_stack_with_no_layer": -0.178}, "r2SCAN": {"vacuum_step_hafnia_less_silica_eV": 0.123, "slab_gap_eV": 3.79, "highest_filled_state_shares": {"Si": 0.0, "O": 0.95, "Hf": 0.05, "Th": 0.0}, "lowest_empty_state_shares": {"Si": 0.01, "O": 0.38, "Hf": 0.23, "Th": 0.39}, "threshold_shift_V": -0.622, "largest_force_left_eV_per_angstrom": 0.053, "dopants": {"Th": {"effective_coordination_number": 5.34, "oxygen_bond_angstrom": 2.329, "share_of_its_oxygens_on_Si": 0.5, "share_of_its_oxygens_on_Hf": 0.65}}, "Si_O_Si_bridges": 39, "oxygens_on_one_Si": 19, "O_O_bonds": 0}, "structure_from_the_learned_potentials": {"cell_angstrom": [10.5, 10.5, 29.0], "elements": "Si O O Si Si Si Si O O Si Si O Si O O O O O O Si O O Si O O O O Si O Si O Si O O O O O O Si O O O Si O Si O Si Si O Si O Si Si O O Si O O O O O O O Si O Si O O O O O O O O O O Hf O O O O O O Hf Hf O Hf Hf Hf Hf O Hf O O Hf Hf Hf O O O O O O Hf Hf O O O O O O O Hf O O Hf O O O O O Hf O Hf O O O O O O O Hf O Hf O Hf Hf O O O Hf O Hf Hf Th O O Th O O Th O O Th O O", "tags": "111001111100101010001101100110101000101010111000011100101001101101110101111211211211111112111211211121221121112122111221211122121221121121112211111111111111", "positions_angstrom": [[7.331, 8.75, 12.252], [4.726, 4.494, 10.733], [3.508, 8.456, 11.968], [3.596, 3.694, 6.587], [5.059, 10.08, 8.407], [8.164, 2.854, 11.973], [8.657, 6.889, 10.373], [7.974, 9.845, 13.346], [6.855, 2.999, 12.922], [9.596, 9.914, 13.782], [6.963, 6.134, 8.174], [6.933, 4.547, 8.465], [10.055, 0.747, 11.109], [4.485, 0.013, 5.197], [6.106, 5.35, 13.95], [4.47, 0.942, 7.711], [0.682, 1.861, 10.857], [0.477, 1.61, 7.854], [4.698, 9.013, 7.259], [1.615, 8.083, 7.046], [3.637, 5.963, 12.811], [9.902, 6.325, 9.364], [4.222, 6.594, 6.54], [3.058, 1.515, 16.78], [7.956, 3.699, 10.617], [10.227, 4.294, 7.196], [6.672, 10.283, 8.574], [4.445, 9.667, 11.424], [10.046, 8.419, 14.031], [5.058, 1.201, 6.194], [9.348, 3.543, 12.858], [3.952, 9.093, 5.796], [10.011, 10.438, 9.704], [4.401, 7.62, 5.259], [2.312, 8.982, 5.837], [0.42, 6.954, 6.974], [8.906, 5.935, 11.639], [8.428, 6.353, 7.472], [4.412, 3.339, 9.645], [5.656, 6.439, 7.282], [10.43, 10.481, 12.5], [4.059, 3.789, 8.135], [3.889, 0.774, 13.882], [3.217, 2.468, 10.344], [7.163, 3.226, 9.312], [4.502, 2.638, 5.743], [7.608, 0.792, 7.675], [0.862, 3.185, 7.671], [8.03, 2.126, 8.546], [6.156, 7.086, 14.542], [9.48, 0.201, 15.213], [1.705, 3.042, 10.526], [9.959, 5.845, 7.713], [2.048, 3.235, 6.571], [8.47, 8.367, 11.139], [10.395, 0.1, 8.108], [7.197, 6.865, 9.604], [1.39, 3.783, 9.098], [3.802, 5.15, 5.939], [4.294, 9.821, 9.81], [4.022, 0.504, 12.276], [8.996, 0.065, 7.246], [3.511, 3.999, 15.666], [2.693, 7.267, 12.73], [0.916, 9.347, 7.847], [2.613, 2.65, 15.682], [5.773, 2.454, 9.635], [6.031, 9.458, 11.631], [6.688, 1.162, 6.359], [1.63, 4.087, 11.741], [2.917, 7.122, 7.455], [6.822, 7.473, 13.077], [4.547, 6.795, 20.65], [1.527, 3.62, 19.136], [5.751, 6.841, 18.024], [6.885, 0.319, 23.803], [7.74, 3.475, 17.807], [5.331, 1.166, 14.515], [8.815, 6.096, 22.163], [0.272, 5.881, 18.895], [1.576, 8.836, 16.495], [10.079, 4.055, 21.422], [3.199, 10.084, 14.651], [8.001, 7.093, 17.442], [0.1, 5.283, 12.347], [1.406, 5.828, 16.581], [4.218, 0.892, 18.272], [4.394, 8.129, 19.129], [0.275, 2.422, 20.348], [5.412, 5.896, 22.673], [9.199, 7.699, 20.029], [5.695, 2.454, 21.02], [6.236, 1.009, 17.998], [3.725, 9.487, 22.631], [1.361, 7.416, 18.104], [10.422, 6.02, 20.892], [7.751, 7.674, 21.457], [1.419, 0.925, 19.37], [9.095, 4.64, 16.677], [4.453, 9.552, 17.391], [6.797, 4.897, 23.647], [1.26, 6.89, 12.111], [0.517, 7.596, 21.927], [5.645, 9.938, 22.613], [0.507, 7.198, 15.196], [9.865, 7.481, 16.864], [7.559, 2.762, 21.713], [6.778, 5.823, 21.16], [7.837, 5.475, 18.678], [3.354, 7.211, 17.49], [2.137, 2.559, 21.548], [4.684, 6.725, 15.315], [2.889, 0.63, 21.376], [6.21, 7.966, 22.783], [10.224, 5.576, 14.269], [5.925, 5.411, 19.487], [6.17, 4.438, 16.792], [6.53, 0.351, 20.996], [4.771, 4.182, 21.65], [7.747, 2.388, 16.043], [3.658, 6.627, 23.175], [2.962, 4.149, 20.465], [1.07, 2.881, 16.145], [3.686, 8.53, 15.774], [8.693, 9.353, 22.074], [10.037, 0.887, 21.518], [6.452, 3.412, 19.361], [9.05, 2.483, 23.752], [2.464, 7.91, 19.777], [1.986, 5.722, 21.14], [4.605, 1.373, 22.199], [7.275, 10.145, 19.114], [4.054, 2.216, 19.772], [8.327, 1.011, 22.634], [4.022, 4.802, 18.774], [10.325, 9.398, 20.789], [8.451, 4.138, 22.848], [9.618, 2.838, 18.592], [7.556, 9.123, 17.361], [4.008, 10.113, 19.871], [2.608, 7.754, 21.931], [1.604, 9.686, 21.679], [4.409, 5.377, 16.839], [0.43, 4.313, 17.521], [6.986, 0.176, 15.582], [7.436, 6.722, 15.56], [2.943, 2.132, 14.118], [8.016, 4.36, 14.687], [2.362, 7.596, 14.315], [9.131, 0.182, 19.163], [4.583, 4.099, 12.879], [0.446, 9.078, 18.802], [8.594, 1.379, 11.456], [0.391, 0.246, 17.492], [5.755, 8.762, 14.969], [6.515, 8.472, 19.913]]}, "structure_after_r2SCAN": {"cell_angstrom": [10.5, 10.5, 29.0], "elements": "Si O O Si Si Si Si O O Si Si O Si O O O O O O Si O O Si O O O O Si O Si O Si O O O O O O Si O O O Si O Si O Si Si O Si O Si Si O O Si O O O O O O O Si O Si O O O O O O O O O O Hf O O O O O O Hf Hf O Hf Hf Hf Hf O Hf O O Hf Hf Hf O O O O O O Hf Hf O O O O O O O Hf O O Hf O O O O O Hf O Hf O O O O O O O Hf O Hf O Hf Hf O O O Hf O Hf Hf Th O O Th O O Th O O Th O O", "tags": "111001111100101010001101100110101000101010111000011100101001101101110101111211211211111112111211211121221121112122111221211122121221121121112211111111111111", "positions_angstrom": [[7.506, 8.766, 12.189], [4.776, 4.431, 10.726], [3.774, 8.45, 11.988], [3.596, 3.694, 6.587], [5.059, 10.08, 8.407], [8.338, 2.86, 11.947], [8.724, 6.854, 10.368], [8.222, 9.774, 13.308], [7.085, 2.994, 12.962], [9.851, 9.812, 13.72], [6.963, 6.134, 8.174], [6.933, 4.547, 8.465], [10.161, 0.722, 11.091], [4.485, 0.013, 5.197], [6.451, 5.352, 13.951], [4.47, 0.942, 7.711], [0.754, 1.853, 10.826], [0.477, 1.61, 7.854], [4.698, 9.013, 7.259], [1.615, 8.083, 7.046], [3.918, 5.945, 12.799], [9.947, 6.29, 9.348], [4.222, 6.594, 6.54], [3.484, 1.522, 16.729], [7.999, 3.69, 10.607], [10.227, 4.294, 7.196], [6.672, 10.283, 8.574], [4.64, 9.683, 11.412], [10.325, 8.324, 13.956], [5.058, 1.201, 6.194], [9.566, 3.553, 12.759], [3.952, 9.093, 5.796], [10.039, 10.428, 9.692], [4.401, 7.62, 5.259], [2.312, 8.982, 5.837], [0.42, 6.954, 6.974], [9.047, 5.939, 11.648], [8.428, 6.353, 7.472], [4.44, 3.304, 9.629], [5.656, 6.439, 7.282], [10.623, 10.418, 12.424], [4.059, 3.789, 8.135], [4.196, 0.77, 13.859], [3.249, 2.388, 10.249], [7.177, 3.229, 9.313], [4.502, 2.638, 5.743], [7.608, 0.792, 7.675], [0.862, 3.185, 7.671], [8.03, 2.126, 8.546], [6.488, 7.095, 14.506], [9.783, 0.111, 15.142], [1.78, 3.02, 10.496], [9.959, 5.845, 7.713], [2.048, 3.235, 6.571], [8.612, 8.359, 11.06], [10.395, 0.1, 8.108], [7.242, 6.814, 9.63], [1.39, 3.783, 9.098], [3.802, 5.15, 5.939], [4.348, 9.803, 9.82], [4.253, 0.534, 12.246], [8.996, 0.065, 7.246], [3.927, 3.99, 15.634], [2.974, 7.239, 12.713], [0.916, 9.347, 7.847], [3.009, 2.657, 15.662], [5.803, 2.425, 9.615], [6.24, 9.523, 11.562], [6.688, 1.162, 6.359], [1.768, 4.071, 11.698], [2.917, 7.122, 7.455], [6.965, 7.481, 12.978], [5.008, 6.8, 20.584], [1.986, 3.635, 19.087], [6.177, 6.828, 17.948], [7.352, 0.319, 23.753], [8.202, 3.465, 17.779], [5.642, 1.147, 14.478], [9.282, 6.096, 22.113], [0.722, 5.883, 18.854], [1.953, 8.838, 16.461], [10.546, 4.055, 21.372], [3.514, 10.07, 14.614], [8.378, 7.124, 17.387], [0.308, 5.324, 12.272], [1.787, 5.828, 16.518], [4.609, 0.879, 18.244], [4.826, 8.12, 19.063], [0.753, 2.426, 20.308], [5.879, 5.896, 22.623], [9.664, 7.688, 19.989], [6.156, 2.468, 20.98], [6.623, 0.988, 17.958], [4.192, 9.487, 22.581], [1.781, 7.419, 18.062], [10.889, 6.016, 20.856], [8.218, 7.674, 21.407], [1.882, 0.938, 19.293], [9.518, 4.625, 16.624], [4.812, 9.548, 17.347], [7.264, 4.897, 23.597], [1.542, 6.873, 12.075], [0.984, 7.597, 21.877], [6.112, 9.938, 22.563], [0.836, 7.145, 15.15], [10.251, 7.493, 16.834], [8.026, 2.762, 21.663], [7.245, 5.833, 21.109], [8.276, 5.488, 18.617], [3.764, 7.182, 17.44], [2.604, 2.559, 21.498], [5.023, 6.726, 15.264], [3.356, 0.631, 21.326], [6.677, 7.966, 22.733], [10.532, 5.542, 14.212], [6.39, 5.415, 19.446], [6.626, 4.439, 16.716], [6.997, 0.351, 20.946], [5.238, 4.183, 21.6], [8.168, 2.363, 16.023], [4.125, 6.627, 23.125], [3.426, 4.151, 20.413], [1.473, 2.88, 16.121], [4.039, 8.523, 15.734], [9.16, 9.353, 22.024], [10.504, 0.887, 21.468], [6.909, 3.412, 19.316], [9.516, 2.483, 23.702], [2.915, 7.908, 19.718], [2.452, 5.722, 21.09], [5.072, 1.373, 22.149], [7.7, 10.158, 19.073], [4.508, 2.204, 19.74], [8.794, 1.012, 22.584], [4.495, 4.786, 18.718], [10.796, 9.393, 20.76], [8.918, 4.138, 22.798], [10.059, 2.85, 18.568], [7.961, 9.15, 17.303], [4.479, 10.094, 19.841], [3.075, 7.755, 21.881], [2.07, 9.686, 21.629], [4.86, 5.372, 16.795], [0.848, 4.321, 17.493], [7.33, 0.186, 15.561], [7.812, 6.762, 15.49], [3.266, 2.142, 14.092], [8.349, 4.355, 14.68], [2.669, 7.583, 14.296], [9.557, 0.19, 19.082], [4.899, 4.096, 12.904], [0.902, 9.083, 18.782], [8.716, 1.362, 11.476], [0.788, 0.212, 17.424], [6.11, 8.766, 14.966], [6.987, 8.45, 19.825]]}, "run_times": ["melt and quench of 2 cells with the learned potential PET-MAD, 64 runs (156 atoms): 2,173 to 4,870 s each on 4 vCPUs (AMD EPYC, Intel Xeon).", "r²SCAN relaxation, 128 runs (156 atoms): 116 to 802 s each on 16 vCPUs (AMD EPYC, Intel Xeon).", "HSE06 single point, 4 runs (156 atoms): 356 to 681 s each on 16 vCPUs (AMD EPYC, Intel Xeon)."]}